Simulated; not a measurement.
{"formula": "Hf2BTe", "space_group": "R-3m", "property": "plasma frequency and Fermi velocity", "method": {"name": "r²SCAN", "program": "The DFT code and BoltzTraP2 26.3.1", "known_error": "In our tests on 28 metals, its plasma frequencies missed the measured ones by 13% in the median and were mostly too high, most of all in the magnets Fe and FeSn, at 1.7 and 2.6 times the measured."}, "notes": ["BoltzTraP2 interpolated the bands from 290 irreducible k-points. The sums over the Fermi surface are at 300 K, without spin–orbit coupling. The plasma frequency is Drude's, unscreened. All electrons are taken to have one mean free path λ, which isn't calculated. Correlations that make electrons heavier are left out."], "values": {"plasma_frequency_eV": 4.21, "rms_fermi_velocity_1e5_m_per_s": 5.78, "resistivity_times_mean_free_path_1e-16_ohm_m2": 16.4, "lowest_plasma_frequency_eV": 1.62, "highest_plasma_frequency_eV": 5.02, "resistivity_times_mean_free_path_along_best_axis_1e-16_ohm_m2": 11.4, "resistivity_times_mean_free_path_along_worst_axis_1e-16_ohm_m2": 119}, "structure": {"cell": {"a": 3.626, "c": 19.934}, "sites": [["Hf", "6c", 0, 0, 0.2732], ["B", "3a", 0, 0, 0], ["Te", "3b", 0, 0, 0.5]], "relaxed_in": "r²SCAN", "starting_structure": "a calculated one from the Alexandria database"}, "ground_state": {"method": "r²SCAN", "program": "dft", "energy_above_hull_meV_per_atom": 66, "magnetic_order": "none"}, "notes_on_the_results": {"notes": ["The plasma frequency is 5.02 eV in the ab plane and 1.62 along c, with a root mean square of 4.21. On their own k-mesh, these sums have 0.38 states per eV and atom at the Fermi level.", "The resistivity times λ is 11.4 × 10⁻¹⁶ Ω m² in the ab plane and 119 along c, with a harmonic mean of 16.4.", "The remaining notes are on the crystal's structure and ground state.", "The crystal lies 66 meV per atom above another structure of this formula, one from our own calculations in space group P6_3/mmc."]}, "run_times": {"this_property": ["r²SCAN single point with band energies, 3 runs (4 atoms, 722 k-points): from 6 s (bands at 132 k-points) to 12 s (bands at 290 k-points) on 4 vCPUs (AMD EPYC), summing to 27 s.", "BoltzTraP2, band interpolation and Boltzmann transport, 2 runs (4 atoms, 3 bands): 5 s (132 irreducible k-points) and 5 s (290 irreducible k-points) on 4 vCPUs (Intel Xeon).", "Together these used 2.5 vCPU-minutes."]}}